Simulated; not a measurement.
{"formula": "Pa3Rh3Sb4", "space_group": "I-43d", "property": "point defect", "of": {"defect": "interstitial H"}, "method": {"name": "HSE06 supercell at one k-point, with the atoms held where r²SCAN left them after a search in PBEsol, and corrected for its size", "program": "VASP 6.6.1, with our DFT code for the band gap and the permittivities, and pydefect 0.10.1 for the correction"}, "notes": ["Charges from +1 to −1 were calculated, in a supercell of 60 atoms whose images lie 9.6 Å apart. There, at one mean-value k-point, away from Γ, VASP relaxed twelve defect structures with PBEsol, and then, with r²SCAN, the best at each charge that the defect held. A relaxation stops, often at its first step in the second functional, once it is predicted to gain under 4 meV more in the first or 8 meV in the second, and that gain is counted. One that runs out of steps may have up to 50 meV left. The size correction (after Kumagai and Oba) uses a static permittivity of 54.", "Only its likeliest places were calculated, so a lower one may have been missed. Only the nearest neighbours are listed, so longer bonds may be left out.", "The remaining notes are on the crystal's structure and ground state.", "Few compounds of Pa have been made, so a missing competing phase is likelier than usual."], "caution": "Some of these results are doubtful; see the notes after them.", "structure": {"cell": {"a": 9.608}, "sites": [["Pa", "12a", 0.375, 0, 0.25], ["Rh", "12b", 0.875, 0, 0.25], ["Sb", "16c", 0.0854, 0.0854, 0.0854]], "relaxed_in": "r²SCAN", "starting_structure": "a calculated one from the Alexandria database"}, "values": {"host_band_gap_eV": 0.91, "stable_charges": [1, 0], "transition_levels": [{"charges": "+1/0", "above_valence_band_eV": 0.5, "below_conduction_band_eV": 0.41}]}, "ground_state": {"method": "r²SCAN", "program": "our DFT code", "energy_above_hull_meV_per_atom": 0, "magnetic_order": "none"}, "notes_on_the_results": {"notes": ["VASP then ran HSE06 on three of the defect's structures and on the perfect cell, with the atoms held. Those are the states that were stable in r²SCAN or might become so, and the hybrid hasn't tested any other charge. The valence-band top is the perfect cell's highest level, moved by r²SCAN's step from its k-point to the true top, and the gap of 0.9 eV is HSE06's by our DFT code. These values leave out spin–orbit coupling, which narrows the ground state's gap by 0.08 eV.", "As the Fermi level rises through the gap, the defect's charge goes from +1 to 0. (+1/0) lies 0.50 eV above the valence-band top and 0.41 eV below the conduction-band bottom. No negative state was found to be stable in the gap (though the crossing (0/−1) lies only 0.29 eV inside the conduction band).", "Counting from the valence-band top, the study from r²SCAN's energies, in the same gap, has (+1/0) at 0.62 eV.", "At a charge of +1, it has 1 Rh at 1.71 Å. At a charge of 0, with one unpaired electron and 89% of the atoms' spin on one Pa, it has 1 Rh at 1.69 Å.", "Much of the conduction-band bottom lies on Pa, whose 5f levels r²SCAN misplaces, so the defect's levels are less sure than usual.", "The remaining notes are on the crystal's structure and ground state.", "The ground state's band edges weren't searched for again with spin–orbit coupling, so its gap with that may be too wide.", "In r²SCAN, a gap as narrow as this crystal's is often half the real one, or less."], "on_the_method": {"known_error": "This sort of defect wasn't checked systematically, but donors' levels deeper than 0.1 eV were 0.3 eV from measured ones on average, and anion vacancies' 0.5 eV."}}, "run_times": {"this_property": ["Our DFT code, r²SCAN single point (20 atoms, 3×3×3 k-mesh): 23 s on 4 vCPUs (Intel Xeon).", "Our DFT code, HSE06 single point with band energies (20 atoms, 32 k-points, bands at 3 k-points): 2.8 min on 16 vCPUs (AMD EPYC).", "Our DFT code, r²SCAN single point with band energies (20 atoms, 4×4×4 k-mesh, bands at 4 k-points): 54 s on 4 vCPUs (Intel Xeon).", "Our DFT code, r²SCAN DFPT Γ-point phonons, permittivity and Born charges with their ground state (20 atoms, 5×5×5 k-mesh, 8×8×8 k-mesh for the field's response in a reduced basis): 22 min on 32 vCPUs (Intel Xeon).", "pydefect, finite-size charge corrections, 14 runs: 1 to 2 s each on 4 vCPUs, summing to 27 s.", "Its runs, timed or not, include those on the perfect crystal, and the semilocal search for the defect's structures."]}}